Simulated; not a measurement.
{"formula": "Na3SbO4", "space_group": "P2/c", "property": "spin–orbit splittings at the band edges", "method": {"name": "r²SCAN with spin–orbit coupling", "program": "dft", "known_error": "In our tests on 11 semiconductors with no atom heavier than tellurium, r²SCAN's split-off energies were typically 5% under the measured ones (in Carrier and Wei, arXiv:cond-mat/0403409), while its gaps are usually too narrow, and its spin splittings have had only one test against measurement (Sakano et al., arXiv:1205.3005)."}, "notes": ["The bands, and so the gap, were made self-consistent with spin–orbit coupling, with no atom moved.", "The crystal has an inversion, which with time reversal keeps every level twofold, so no band's spins are split.", "The remaining notes are on the crystal's structure and ground state.", "The gap in r²SCAN is typically 20 to 30% too narrow, by our tests."], "values": {"r²SCAN_gap_without_the_coupling_eV": 3.07, "r²SCAN_gap_with_the_coupling_eV": 3.08, "valence_top_at": "Γ", "conduction_bottom_at": "Γ", "valence_spin_splitting_meV": 0, "valence_spin_splitting_coefficient_α_eV_Å": 0, "conduction_spin_splitting_meV": 0, "conduction_spin_splitting_coefficient_α_eV_Å": 0}, "structure": {"cell": {"a": 5.772, "b": 6.566, "c": 5.427, "beta": 109.46}, "sites": [["Na", "2e", 0, 0.1018, 0.25], ["Na", "2e", 0, 0.6249, 0.25], ["Na", "2f", 0.5, 0.8851, 0.25], ["Sb", "2f", 0.5, 0.3684, 0.25], ["O", "4g", 0.2723, 0.1667, 0.0409], ["O", "4g", 0.3036, 0.4032, 0.5009]], "relaxed_in": "r²SCAN", "starting_structure": "a measured one from the Crystallography Open Database"}, "ground_state": {"method": "r²SCAN", "program": "dft", "energy_above_hull_meV_per_atom": 0, "magnetic_order": "none"}, "notes_on_the_results": {"notes": ["Without the coupling, neither edge is a threefold level that lies clear of the other bands, so no split-off energy is given."]}, "run_times": {"this_property": ["r²SCAN+SOC single point with band energies (16 atoms, 48 k-points, with a search for the band edges over many further k-points): 12 s on 16 vCPUs (AMD EPYC)."]}}